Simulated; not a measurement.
{"formula": "Ni3Co3Te2O16", "space_group": "Cm", "property": "electric field gradients and quadrupole couplings", "method": {"name": "r²SCAN+U (U = 2.4 eV on Ni and 2.3 eV on Co)", "program": "our DFT code", "known_error": "In our tests on 74 crystals, none a known magnet or with a U, 83 quadrupole couplings lay typically 10% from the measured ones, but small ones can be far off, and in four salts with nearly degenerate d orbitals Fe's Mössbauer splittings were mostly 1.6 to 3 times too large."}, "notes": ["The gradients are for atoms at rest. Vzz is the tensor's principal value of largest size. A coupling is the size of eQVzz/h, for the isotope's tabulated quadrupole moment Q (Stone, IAEA, INDC(NDS)-0833, 2021). A site's number counts its element's sites in the structure's order.", "Spin–orbit coupling is left out, which can move the gradients at and beside Te. In our tests it moved some heavy elements' by next to nothing, and Bi's in Bi₂Se₃ by over half.", "The gradients are those of the magnetic state, whose order, uneven filling of the orbitals or slight distortion can give a site a gradient or an asymmetry that the structure's symmetry forbids. Where it makes a site's atoms differ, the largest is given. An NQR line leaves out the hyperfine field of that order, which would split it.", "The remaining notes are on the crystal's structure and ground state.", "r²SCAN+U can choose the wrong magnetic order, or give one to a crystal that really has none."], "caution": "Some of these results are doubtful; see the notes after them.", "values": {"sites": {"Ni1": {"Vzz_1e21_V_per_m2": -3.82, "asymmetry": 0.16, "isotope": "61Ni", "quadrupole_coupling_size_MHz": 14.9, "highest_NQR_line_MHz": 7.5}, "Ni2": {"Vzz_1e21_V_per_m2": 1.21, "asymmetry": 0.86, "isotope": "61Ni", "quadrupole_coupling_size_MHz": 4.75, "highest_NQR_line_MHz": 2.66}, "Co1": {"Vzz_1e21_V_per_m2": -4.37, "asymmetry": 0.27, "Vzz_axis": "towards a neighbouring O", "isotope": "59Co", "quadrupole_coupling_size_MHz": 44.4, "highest_NQR_line_MHz": 9.43}, "Co2": {"Vzz_1e21_V_per_m2": -6.1, "asymmetry": 0.57, "Vzz_axis": "towards a neighbouring O", "isotope": "59Co", "quadrupole_coupling_size_MHz": 61.9, "highest_NQR_line_MHz": 12.8}, "Te1": {"Vzz_1e21_V_per_m2": -6.67, "asymmetry": 0.57}, "Te2": {"Vzz_1e21_V_per_m2": -7.23, "asymmetry": 0.07}, "O1": {"Vzz_1e21_V_per_m2": -13.3, "asymmetry": 0.95, "isotope": "17O", "quadrupole_coupling_size_MHz": 8.21, "highest_NQR_line_MHz": 2.19}, "O2": {"Vzz_1e21_V_per_m2": -6.6, "asymmetry": 0.41, "isotope": "17O", "quadrupole_coupling_size_MHz": 4.08, "highest_NQR_line_MHz": 1.19}, "O3": {"Vzz_1e21_V_per_m2": 6.99, "asymmetry": 0.84, "isotope": "17O", "quadrupole_coupling_size_MHz": 4.32, "highest_NQR_line_MHz": 1.17}, "O4": {"Vzz_1e21_V_per_m2": 12.7, "asymmetry": 0.93, "isotope": "17O", "quadrupole_coupling_size_MHz": 7.88, "highest_NQR_line_MHz": 2.11}, "O5": {"Vzz_1e21_V_per_m2": -5.21, "asymmetry": 0.36, "isotope": "17O", "quadrupole_coupling_size_MHz": 3.23, "highest_NQR_line_MHz": 0.945}, "O6": {"Vzz_1e21_V_per_m2": 6.34, "asymmetry": 0.4, "isotope": "17O", "quadrupole_coupling_size_MHz": 3.92, "highest_NQR_line_MHz": 1.14}, "O7": {"Vzz_1e21_V_per_m2": 7.45, "asymmetry": 0.98, "isotope": "17O", "quadrupole_coupling_size_MHz": 4.61, "highest_NQR_line_MHz": 1.23}, "O8": {"Vzz_1e21_V_per_m2": 6.15, "asymmetry": 0.73, "isotope": "17O", "quadrupole_coupling_size_MHz": 3.81, "highest_NQR_line_MHz": 1.05}, "O9": {"Vzz_1e21_V_per_m2": -13.1, "asymmetry": 0.93, "isotope": "17O", "quadrupole_coupling_size_MHz": 8.14, "highest_NQR_line_MHz": 2.18}, "O10": {"Vzz_1e21_V_per_m2": 12.9, "asymmetry": 0.95, "isotope": "17O", "quadrupole_coupling_size_MHz": 7.99, "highest_NQR_line_MHz": 2.13}, "O11": {"Vzz_1e21_V_per_m2": -7.39, "asymmetry": 0.69, "isotope": "17O", "quadrupole_coupling_size_MHz": 4.57, "highest_NQR_line_MHz": 1.27}, "O12": {"Vzz_1e21_V_per_m2": -6.04, "asymmetry": 1.0, "isotope": "17O", "quadrupole_coupling_size_MHz": 3.74, "highest_NQR_line_MHz": 0.989}}}, "structure": {"cell": {"a": 9.75, "b": 5.632, "c": 8.977, "beta": 90.35}, "sites": [["Ni", "2a", 0, 0, 0], ["Ni", "4b", 0.0864, 0.2515, 0.5005], ["Co", "2a", 0.3395, 0, 0.5021], ["Co", "4b", 0.2531, 0.2532, 0.0008], ["Te", "2a", 0.5002, 0, 0.7776], ["Te", "2a", 0.8349, 0, 0.2758], ["O", "2a", 0.0044, 0, 0.3797], ["O", "2a", 0.1693, 0, 0.5976], ["O", "2a", 0.1695, 0, 0.0986], ["O", "2a", 0.3311, 0, 0.8833], ["O", "2a", 0.5047, 0, 0.401], ["O", "2a", 0.6544, 0, 0.6351], ["O", "2a", 0.6855, 0, 0.1256], ["O", "2a", 0.8342, 0, 0.8975], ["O", "4b", 0.0863, 0.244, 0.8834], ["O", "4b", 0.2537, 0.2437, 0.381], ["O", "4b", 0.4111, 0.2746, 0.1236], ["O", "4b", 0.4239, 0.2245, 0.6283]], "relaxed_in": "r²SCAN+U (U = 2.4 eV on Ni and 2.3 eV on Co)", "starting_structure": "a calculated one from the Alexandria database"}, "ground_state": {"method": "r²SCAN+U", "program": "our DFT code", "energy_above_hull_meV_per_atom": 133, "magnetic_order": "ferromagnetic"}, "notes_on_the_results": {"notes": ["By Löwdin's projections, Co1's d orbitals hold 7.24 electrons, and dxy + dx²−y² − (dxz + dyz)/2 − dz² is −0.03, with z along the axis of Vzz; Co2's d orbitals hold 7.24 electrons, and dxy + dx²−y² − (dxz + dyz)/2 − dz² is −0.06, with z along the axis of Vzz. These counts move charge from anions to cations, so they compare only between sites with like neighbours, and to about 0.03 electron. A positive imbalance makes Vzz more positive, but uneven p orbitals, which aren't counted, often outweigh it.", "The gradient at Ni1 and Ni2 is less sure than the known error says. In our repeats of gradients over 0.3 × 10²¹ V/m² that passed our other checks, our DFT code's and VASP's sizes differed by over a quarter at 17 of 48 sites of Ni and 12 of 44 of Ir, against 4% of all others.", "At Ni1, Ni2, Te1, Te2, O1, O2, O3, O4, O5, O6, O7, O8, O9, O10, O11 and O12, a coarser mesh of k-points may change the gradient by up to a quarter, or by 0.04 × 10²¹ V/m² where it is small.", "Where the asymmetry is near 1, Vzz's sign and axis say little.", "The remaining notes are on the crystal's structure and ground state.", "The electrons with a U may settle in several states, and this is the lowest that a search found in this cell.", "The crystal comes out as a metal with its U, which suits insulators: a U favours moments, and an order of charges or orbitals that would open a gap can be missed."]}, "run_times": {"this_property": ["Our DFT code, r²SCAN+U single point with electric field gradients, 2 runs (24 atoms, spin-polarised): 8.4 min (360 k-points) and 14 min (768 k-points) on 16 vCPUs (AMD EPYC).", "Our DFT code, r²SCAN+U single point (24 atoms, 360 k-points, spin-polarised): 6.7 min on 16 vCPUs (AMD EPYC).", "Together these used 7.8 vCPU-hours."]}}